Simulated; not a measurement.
{"formula": "Sr6RhIr", "space_group": "Amm2", "property": "orbital make-up of the electronic states", "method": {"name": "r²SCAN+rVV10, with Löwdin's projections of the states", "program": "our DFT code", "known_error": "In our tests on 61 crystals, our DFT code and VASP agreed within 0.05 eV on a centre and 1 point on a share nine times in ten, but another choice of orbitals often changes a share by 10 to 60% of itself, and typically moves a centre by 0.1 eV, or by 0.3 for an early metal's d and 0.7 for a metal's p."}, "notes": ["Our DFT code projects the states on free atoms' orbitals, made orthogonal by Löwdin's method, and our own script averages over energy, so counts and shares are approximate.", "A shell's centre is the mean energy of the middle 80% of its filled states, over all its element's atoms, and its marks are the means around their 10% and 90% points. Its count includes its share of the bonds, so a formally empty shell has one too.", "Energies are from the Fermi level, and states are counted down to −12 eV. A shell may have gaps between its marks, so its centre is a mean and needn't be a level. Weight in a distant band can pull a mark far out, and the centre too.", "Densities of states are of both spins, and are converged to about 5%, except beside narrow peaks and in dips. Those at the Fermi level are averaged over about 0.1 eV, so beside a steep edge they take in its tail.", "The rest of the states lies in shells that aren't named, such as most elements' outer s, or in no orbital, as between the atoms. Most metals' empty p shells aren't projected on, so their neighbours' counts and shares take in part of that weight.", "The empty d shell of Sr is projected on for the shares, and not for the counts.", "The d shell of Sr is wide enough to take in part of the neighbours' states, so its weight at the Fermi level can be too high.", "These states are calculated without spin–orbit coupling, which would split Ir 5d."], "values": {"filled_shells": {"Rh 4d": {"electrons_per_atom": 9.1, "centre_eV": -1.56, "lower_mark_eV": -1.9, "upper_mark_eV": -1.2}, "Ir 5d": {"electrons_per_atom": 8.9, "centre_eV": -1.7, "lower_mark_eV": -2.1, "upper_mark_eV": -1.3}}, "states_at_the_fermi_level_per_eV_per_atom": 0.61, "mean_states_per_eV_per_atom_in_ranges_from_the_fermi_level": {"−1.5 to 0 eV": 0.88, "−0.3 to 0 eV": 0.5, "0 to 0.3 eV": 0.62, "0 to 1.5 eV": 0.93}, "shares_at_the_fermi_level_percent": {"Sr 4d": 63, "Rh 4d": 6, "Ir 5d": 6, "the rest": 25}, "states_at_the_fermi_level_per_eV_per_atom_of_its_element": {"Sr 4d": 0.51, "Rh 4d": 0.31, "Ir 5d": 0.29}}, "structure": {"cell": {"a": 9.902, "b": 4.255, "c": 13.741}, "sites": [["Sr", "2a", 0, 0, 0], ["Sr", "2b", 0.5, 0, 0.1767], ["Sr", "4c", 0.1805, 0, 0.7409], ["Sr", "4c", 0.3241, 0, 0.4346], ["Rh", "2a", 0, 0, 0.3461], ["Ir", "2b", 0.5, 0, 0.8294]], "relaxed_in": "r²SCAN+rVV10", "starting_structure": "a calculated one from the Open Quantum Materials Database"}, "ground_state": {"method": "r²SCAN+rVV10", "program": "our DFT code", "energy_above_hull_meV_per_atom": 31, "magnetic_order": "none"}, "notes_on_the_results": {"notes": ["Within 1.5 eV of the Fermi level the density of states, per eV and atom and averaged over about 0.1 eV, is highest (4.21) at the lower end of that range. Within 1.5 eV of the Fermi level it is lowest (0.46) at +0.40 eV."]}, "run_times": {"this_property": ["Our DFT code, r²SCAN+rVV10 single point with density of states, 2 runs (8 atoms, 324 k-points, 1,792-point k-mesh for the density of states): 80 to 81 s each on 16 vCPUs (AMD EPYC).", "Of these, the runs added for the analysis of the shells (methods run: r²SCAN+rVV10) used 21 vCPU-minutes.", "Of these, the runs added for the analysis of the Fermi level (methods run: r²SCAN+rVV10) used 22 vCPU-minutes.", "A calculation may also rest on runs that weren't added for it."]}}